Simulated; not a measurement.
{"formula": "TlReO4", "space_group": "P2_1/c", "property": "band gap", "method": {"name": "HSE06, without phonons or spin–orbit coupling, but for the values that name the coupling", "program": "dft"}, "notes": ["HSE06's band edges were sought on its k-mesh, at points where the ground state's bands lie at or near their edges, and where its own levels pointed to a narrower gap. So a place that symmetry doesn't fix is usually taken from those bands, and is only rough.", "The change that spin–orbit coupling makes to the gap is from HSE06 made self-consistent with it.", "Coordinates of k are in the reciprocal axes of the conventional cell."], "values": {"band_gap_eV": 4.25, "gap_type": "direct", "valence_top_at": "near k = (0.21, 0, −0.43)", "conduction_bottom_at": "near k = (0.21, 0, −0.43)", "least_direct_gap_eV": 4.25, "band_gap_with_spin_orbit_eV": 4.17, "least_direct_gap_with_spin_orbit_eV": 4.17}, "structure": {"cell": {"a": 17.46, "b": 13.103, "c": 5.685, "beta": 90.58}, "sites": [["Tl", "4e", 0.0792, 0.1294, 0.4747], ["Tl", "4e", 0.2458, 0.6307, 0.9887], ["Tl", "4e", 0.4153, 0.1237, 0.4934], ["Re", "4e", 0.0832, 0.6126, 0.5305], ["Re", "4e", 0.2501, 0.1244, 0.9834], ["Re", "4e", 0.4166, 0.6279, 0.4935], ["O", "4e", 0.0097, 0.692, 0.4386], ["O", "4e", 0.077, 0.59, 0.8305], ["O", "4e", 0.0776, 0.4995, 0.3749], ["O", "4e", 0.1703, 0.6706, 0.4736], ["O", "4e", 0.1818, 0.2039, 0.8583], ["O", "4e", 0.2106, 0.0561, 0.2127], ["O", "4e", 0.2823, 0.0411, 0.7691], ["O", "4e", 0.3269, 0.1953, 0.0883], ["O", "4e", 0.3481, 0.7045, 0.3597], ["O", "4e", 0.374, 0.5547, 0.7097], ["O", "4e", 0.4566, 0.5492, 0.2828], ["O", "4e", 0.4885, 0.7015, 0.6192]], "relaxed_in": "r²SCAN", "starting_structure": "a measured one from the Crystallography Open Database"}, "ground_state": {"method": "r²SCAN", "program": "dft", "energy_above_hull_meV_per_atom": 0, "band_gap_eV": 3.55, "band_gap_with_spin_orbit_eV": 3.46, "magnetic_order": "none"}, "notes_on_the_results": {"on_the_method": {"known_error": "In our tests on 35 oxides of early transition metals to which it gave over 4 eV, HSE06's gap was always wider than the measured one, mostly an edge of absorption, by 1.0 eV on average."}}, "run_times": {"this_property": ["HSE06 single point with band energies, 2 runs (72 atoms, 4 k-points): 2.7 min (bands at 3 k-points) and 3.6 min (bands at 12 k-points) on 32 vCPUs (Intel Xeon).", "HSE06+SOC single point with band energies (72 atoms, 4 k-points, bands at 3 k-points): 19 min on 32 vCPUs (Intel Xeon).", "Together these used 13 vCPU-hours."]}}